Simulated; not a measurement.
{"material": "amorphous Si₆₈Al₁₈P₁₄ oxide", "nominal_atomic_percent": {"Al": 6.04, "O": 66.44, "P": 4.7, "Si": 22.82}, "how_its_cells_were_made": "The learned potential PET-MAD-S 1.6 cooled 6 melts of about 100 atoms (starting temperature 4200 to 4500 K) at 92 to 99 K/ps, with its pressure corrected to DFT's, to 45% of their starting temperature, and then to 300 K in a few ps. VASP, in r²SCAN+rVV10 without spin, then relaxed each glass's atoms and volume at 0 K. Springs kept the hot anions from pairing. So fast a quench leaves more disorder than a real glass has, and the composition may really crystallise or unmix.", "cell": "Number 4 of 6. One cell's values scatter about the glass's.", "atoms_in_the_cell": {"Al": 7, "O": 69, "P": 5, "Si": 23}, "structure": {"method": "A learned potential's quench, last relaxed in r²SCAN+rVV10 by our DFT code.", "cubic_cell_side_angstrom": 11.4, "positions_angstrom": {"Al": [[7.9, 4.05, 0.51], [4.52, 7.29, 7.93], [9.92, 1.87, 7.21], [5.26, 8.86, 0.93], [5.77, 4.6, 4.34], [5.55, 0.12, 4.69], [8.22, 0.13, 8.97]], "O": [[6.48, 4.88, 1.09], [10.71, 6.06, 7.85], [3.38, 7.23, 6.63], [5.67, 9.4, 10.73], [6.71, 3.43, 3.53], [9.85, 4.22, 4.3], [7.26, 2.32, 1.17], [1.63, 7.78, 2.72], [1.88, 10.46, 2.95], [3.47, 0.87, 1.89], [2.53, 7.06, 0.36], [7.59, 6.82, 2.04], [1.29, 2.31, 2.03], [6.61, 5.15, 5.76], [10.54, 10.77, 11.26], [8.65, 8.56, 3.64], [2.77, 2.84, 6.66], [0.83, 7.94, 6.93], [5.49, 8.68, 7.65], [6.56, 9.23, 2.05], [5.44, 5.79, 7.87], [7.62, 7.56, 9.72], [7.77, 4.05, 10.22], [5.54, 5.89, 3.19], [10.09, 5.9, 10.36], [2.68, 5.01, 10.17], [5.28, 7.08, 1.01], [3.87, 10.95, 9.49], [9.02, 8.84, 1.05], [7.98, 5.46, 7.88], [2.7, 9.64, 7.5], [2.12, 0.71, 8.03], [6.68, 3.57, 7.81], [4.21, 3.95, 4.94], [1.45, 0.25, 0.38], [0.22, 2.11, 6.87], [8.1, 11.28, 0.86], [3.83, 9.68, 1.4], [11.18, 9.13, 3.96], [4.36, 10.64, 3.84], [9.4, 3.16, 8.26], [8.04, 9.23, 7.76], [6.44, 10.97, 8.69], [10.48, 6.6, 3.44], [10.0, 8.24, 9.07], [9.14, 2.06, 5.66], [9.5, 4.47, 1.05], [9.4, 0.36, 7.83], [8.52, 9.96, 10.01], [11.32, 2.1, 4.07], [1.49, 3.07, 8.97], [0.37, 5.7, 5.51], [0.87, 4.34, 3.39], [5.75, 0.59, 11.07], [0.12, 6.35, 1.06], [8.06, 1.34, 10.17], [2.63, 2.58, 11.29], [3.63, 7.37, 9.4], [8.92, 2.07, 3.04], [9.93, 7.58, 5.76], [2.22, 8.94, 5.0], [6.59, 0.8, 3.46], [6.35, 10.69, 6.03], [1.31, 10.18, 9.69], [0.73, 8.96, 0.58], [4.46, 1.48, 5.36], [2.39, 2.43, 4.23], [0.42, 4.05, 11.2], [0.98, 7.02, 9.68]], "P": [[1.11, 2.81, 3.44], [6.18, 6.17, 1.82], [6.6, 5.05, 7.27], [8.47, 8.56, 9.12], [3.55, 2.67, 5.35]], "Si": [[9.72, 2.61, 4.33], [10.84, 6.8, 9.27], [1.8, 3.69, 10.41], [1.58, 2.16, 7.65], [6.49, 9.84, 7.36], [7.91, 8.43, 2.21], [3.46, 10.73, 2.54], [2.49, 10.69, 8.69], [2.5, 6.62, 10.2], [11.16, 6.82, 6.51], [1.38, 9.1, 3.66], [8.12, 3.96, 8.69], [7.3, 2.1, 2.91], [10.05, 8.0, 4.19], [1.24, 7.53, 1.18], [7.25, 1.04, 0.1], [0.71, 10.35, 11.18], [2.29, 1.46, 0.99], [2.33, 8.41, 6.51], [11.05, 5.26, 4.13], [10.72, 5.17, 0.27], [5.36, 10.77, 10.04], [9.09, 10.19, 0.21]]}}, "density": {"method": "The volume that VASP's r²SCAN+rVV10 gave after the learned potential's quench.", "known_error": "It was 4% from the measured density (root mean square) in 45 oxide glasses and dense films.", "g_per_cm3": 2.35}, "thermal_conductivity": {"method": "Calculated by the harmonic theory of Allen and Feldman, in r²SCAN+rVV10 without spin, by our plane-wave PAW DFT code. That relaxed the cell's atoms again at its volume, to 0.003 eV/Å, and found its force constants by perturbation theory, at 500 eV and Γ. They were interpolated to 4×4×4 wavevectors, with the long-ranged forces of the Born charges. A mode's diffusivity sums its couplings to the others by the heat flux, and we gave that sum's delta function a Gaussian's standard deviation of 1.4 meV, which is four spacings of the lower half of the modes. The modes have Bose–Einstein statistics, and the structure is frozen at every temperature. Anharmonicity, the long free paths of sound waves, any electrons' heat and a film's interfaces are left out.", "known_error": "It usually reads low, and it failed its check on films. For about 55 bulk oxide glasses at room temperature, it gave a median 0.8 of the measured value, and 0.65 to 1.1 for eight in ten. About a quarter of those were measured as diffusivities, which we multiplied by our own heat capacities. For 19 oxide and nitride films the median was 0.8 too, but that range was 0.5 to 1.6, and it predicted the changes between one laboratory's films no better than assuming none. In–Zn and In–Ga–Zn oxides read 0.45 to 0.75, and no oxide of Hf or Zr could be checked. Other temperatures are nearly unchecked, and the cold values can be much lower still, as Si₃N₄'s was at 100 K.", "at_300_k_w_per_m_k": 0.931, "along_x_y_and_z_at_300_k_w_per_m_k": [0.902, 0.89, 1.0], "by_temperature_w_per_m_k": {"100 K": 0.474, "150 K": 0.652, "200 K": 0.776, "250 K": 0.864, "300 K": 0.931, "400 K": 1.02, "500 K": 1.08, "600 K": 1.12}}, "dielectric_response": {"method": "Perturbation theory in r²SCAN+rVV10 by our DFT code, on a shifted 2×2×2 mesh, with the ions' part from the harmonic modes at Γ. One soft mode can dominate that part in a cell.", "known_error": "These weren't themselves checked against measurements. In 356 oxide cells both constants were a median 2% above those of a method in VASP, whose static constant erred by about 25% against measured oxides. That one was 1.6 to 1.8 times too high for five of nine films with much La or Zr, and only 0.4 to 0.6 of the four highest measured constants, those of Nb₂O₅, SrTa₂O₆, LaLuO₃ and a bismuth borate.", "electronic_dielectric_constant": 2.23, "static_dielectric_constant": 4.15, "mean_born_charges_e": {"Al": 2.75, "O": -1.59, "P": 3.46, "Si": 3.19}}, "run_times": ["r²SCAN+rVV10 relaxation, perturbation theory with a field and Allen–Feldman sums in our DFT code (104 atoms): 457 s on 16 vCPUs (AMD EPYC)."]}